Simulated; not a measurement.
{"title": "Diffusion of Co through Al, by vacancies", "series": ["Co in elemental metals, on the host's site", "Guests in Al, on the host's site"], "method": "Plane-wave PAW DFT in our DFT code, in a neutral periodic cell of the ideal crystal, of fixed size, at 0 K, with no zero-point energy or spin–orbit coupling. The learned potential PET-MAD-S 1.6 proposed starting structures, and gives none of the values. r²SCAN relaxed them with quicker settings: a 2×2×2 k-mesh, a smearing of 0.2 eV, coarser grids, larger cores for a host's late metals, and plane waves that fade out around 390 eV. r²SCAN's energies are single points at those structures, on a 9×9×9 mesh (interpolated from a coarser one) with that cutoff at 510 eV and a search for lower electronic and magnetic states, and are extrapolated from a smearing of 0.1 eV to none. PBEsol, RPBE and optB86b-vdW gave single points on the coarse mesh, with spin only where r²SCAN has moments and with those structures stretched to each one's own lattice, and take r²SCAN's correction for the mesh.", "search": "The potential found 4 forms and tried 31 paths between them. r²SCAN then made 5 relaxations, screened the saddles that could matter by single points, and made 4 climbing-image elastic bands, from bent starts. No saddle's vibrations were calculated. The search allows one vacancy, within 5.1 Å of the guest, and at most one host atom on a wrong site, so it leaves out clusters of vacancies. This is diffusion through the perfect lattice, while in a real film grain boundaries are often much faster.", "definitions": "The migration barrier is the highest saddle of the lowest path found on which the guest can travel without end, over the defect's lowest form. The pair has to travel as a whole, so the vacancy must also get round the guest, or leave it and come back. A binding energy is positive where the two attract. The activation energies are the highest saddle over the lone guest on its site, with and without the cost of making the vacancy, and hold at low temperature while few guests are paired. But where a vacancy costs less than the binding energy, most guests on these sites are paired in equilibrium, so the one with equilibrium vacancies counts from the pair, and equals the migration barrier. Clusters aren't allowed for. A guest that prefers another sort of site has to pay that difference too. A removed host atom joins the host. A relaxation volume is by how much the defect would swell a free crystal, and directions are on the conventional cell's three axes.", "known_errors": "Against measurements, the main method's activation energies were 7% off on average (0.23 eV, and at worst 32% too low, for Pt in Pt) for self-diffusion in 9 metals, and 6% off on average (0.22 eV, and at worst 17% too high, for Al in Zr) for 14 solutes in Ni, W, Ti and Zr. Differences between guests in one host were off by 0.28 eV, which is 74% of their mean size, and 10 of the 11 over 0.3 eV had the right sign. That misses our mark for the differences. The barrier wasn't checked apart from the other terms. In tests, a final mesh 1.6 times as dense moved 9 barriers by 0.01 eV on average (0.4% of their size, and 0.03 eV at most), and 21 vacancies' formation energies by 0.03 eV on average (1.4% of their size, and 0.13 eV at most). Cells of twice the size moved 14 barriers by 0.09 eV on average (3.0% of their size, and 0.39 eV at most), and 12 vacancies' formation energies by 0.07 eV on average (2.3% of their size, and 0.29 eV at most). VASP in our DFT code's place moved 7 barriers by 0.01 eV on average (0.3% of their size, and 0.02 eV at most), and 4 vacancies' formation energies by 0.01 eV on average (0.3% of their size, and 0.02 eV at most). The search can miss a lower path or form. Of 53 routes that a test searched again, twice as hard and with other potentials, 4 ended with a saddle or a resting form over 0.1 eV lower, and 2 with one that much higher, by up to 23% of the barrier. Binding energies are less sure in proportion. The denser mesh moved 7 of them by 0.03 eV on average (9% of their size, and 0.06 eV at most), and the larger cells moved 10 by 0.04 eV (10%, and 0.14 eV at most).", "host": {"name": "Al", "structure": "face-centred cubic", "space_group": "Fm-3m (225)", "r²SCAN lattice constants, Å": [3.995, 3.995, 3.995], "r²SCAN bulk modulus, GPa": 91, "supercell": "108 sites, at least 11.98 Å from their images"}, "values": {"migration barrier, eV": {"r²SCAN": 1.32, "PBEsol": 1.42, "RPBE": 1.28, "optB86b-vdW": 1.33}, "vacancy's formation energy, eV": {"r²SCAN": 0.73, "PBEsol": 0.69, "RPBE": 0.55, "optB86b-vdW": 0.52}, "activation energy with equilibrium vacancies, eV": {"r²SCAN": 2.07, "PBEsol": 2.1, "RPBE": 1.84, "optB86b-vdW": 1.87}, "binding energy of the lowest pair, eV": {"r²SCAN": -0.02, "PBEsol": 0.01, "RPBE": -0.01, "optB86b-vdW": -0.01}, "activation energy at a fixed concentration of vacancies, eV": {"r²SCAN": 1.34, "PBEsol": 1.41, "RPBE": 1.29, "optB86b-vdW": 1.35}, "r²SCAN binding energy of a pair 4.89 Å apart, eV": -0.03, "the path's highest hop that moves the guest": {"in which": "the guest moves 3.2 Å", "its top over the lowest pair, eV": {"r²SCAN": 1.32, "PBEsol": 1.42, "RPBE": 1.28, "optB86b-vdW": 1.33}}, "directions": "That barrier is for travel in all three dimensions.", "agreement": "r²SCAN, PBEsol, RPBE and optB86b-vdW put the migration barrier from 1.28 to 1.42 eV, a spread of 11% of r²SCAN's value."}, "rates": {"about": "Each is log₁₀ of a rate in s⁻¹, as ν exp(−E/kT) with that functional's energy. ν is 3.2 THz, the frequency in a sine-shaped well of the limiting hop's r²SCAN height, length and mass. That leaves out the entropy and the number of equivalent hops, which can add two or more decades, and an error of 0.1 eV is 0.75 decades at 400 °C.", "one pair's passages over the highest saddle": {"100 °C": {"r²SCAN": -5.4, "PBEsol": -6.6, "RPBE": -4.8, "optB86b-vdW": -5.5}, "400 °C": {"r²SCAN": 2.6, "PBEsol": 1.9, "RPBE": 2.9, "optB86b-vdW": 2.5}, "800 °C": {"r²SCAN": 6.3, "PBEsol": 5.9, "RPBE": 6.5, "optB86b-vdW": 6.2}}, "one guest atom's, with equilibrium vacancies": {"100 °C": {"r²SCAN": -15.5, "PBEsol": -15.9, "RPBE": -12.3, "optB86b-vdW": -12.7}, "400 °C": {"r²SCAN": -3.0, "PBEsol": -3.2, "RPBE": -1.3, "optB86b-vdW": -1.5}, "800 °C": {"r²SCAN": 2.8, "PBEsol": 2.6, "RPBE": 3.9, "optB86b-vdW": 3.7}}}, "the lowest form, in r²SCAN": {"form": "The guest is on a site of Al, 0.19 Å from its centre. Empty site: Al (3.0 Å from the guest).", "guest's nearest atoms' distances, Å": {"Al": [2.59, 2.65, 2.65, 2.66, 2.66, 2.75, 2.75, 2.76, 2.76, 2.77, 2.77]}, "guest's moment, μB": 0.0, "relaxation volume, Å³": -15.2, "atoms around the guest (x y z from it, Å)": "Al -1.84 0.00 -1.83; Al 0.12 1.93 -1.81; Al 0.12 -1.93 -1.81; Al -1.82 1.93 0.13; Al -1.82 -1.93 0.13; Al 2.06 0.00 -1.83; Al 2.05 1.83 0.18; Al 2.05 -1.83 0.18; Al 0.17 1.83 2.06; Al 0.17 -1.83 2.06; Al -1.84 0.00 2.07"}, "the highest saddle, in r²SCAN": {"on a hop in which": "the guest moves 3.2 Å", "guest's nearest atoms' distances, Å": {"Al": [2.46, 2.46, 2.47, 2.47, 2.96, 2.96, 3.0, 3.01]}, "guest's moment, μB": 1.43, "relaxation volume, Å³": -7.2, "atoms around the guest (x y z from it, Å)": "Al 0.95 -2.06 -0.96; Al 0.95 2.06 -0.96; Al -0.99 -2.05 0.97; Al -0.99 2.05 0.97; Al 2.82 0.00 -0.88; Al 0.87 0.00 -2.83; Al -0.91 0.00 2.86; Al -2.87 0.00 0.90"}, "path": {"about": "Energies here are r²SCAN's with the quicker settings, over form A, which is the lowest with the final ones. These hops can be repeated without end, and each round advances the guest by 1.41 Å along [1 -1 0] on average.", "forms": {"A": {"energy, eV": 0.0, "form": "The guest is on a site of Al, 0.19 Å from its centre. Empty site: Al (3.0 Å from the guest)."}, "B": {"energy, eV": -0.04, "form": "The guest is on a site of Al, 0.05 Å from its centre. Empty site: Al (4.9 Å from the guest)."}, "C": {"energy, eV": 0.01, "form": "The guest is on a site of Al, 0.07 Å from its centre. Empty site: Al (3.9 Å from the guest)."}}, "hops": [{"from": "B", "to": "C", "in which": "an atom of Al moves 2.7 Å", "top, eV": 0.69}, {"from": "C", "to": "A", "in which": "an atom of Al moves 2.82 Å", "top, eV": 0.96}, {"from": "A", "to": "A", "in which": "the guest moves 3.2 Å", "top, eV": 1.31}, {"from": "A", "to": "C", "in which": "an atom of Al moves 2.82 Å", "top, eV": 0.96}, {"from": "C", "to": "B", "in which": "an atom of Al moves 2.7 Å", "top, eV": 0.69}]}, "run_times": ["r²SCAN relaxation of the perfect supercell, in our DFT code (108 atoms): 19 s on 16 vCPUs (AMD EPYC).", "r²SCAN single points at the full cutoff, on the fine mesh with a search for lower electronic states, and on the coarse mesh, in our DFT code, 6 runs (107 to 108 atoms): 20 to 60 s each on one H100.", "single points in PBEsol, RPBE, optB86b-vdW, in our DFT code, 4 runs (107 to 108 atoms): 8 to 36 s each on one H100.", "relaxations of a reference crystal or molecule in each functional, in our DFT code, 4 runs (1 to 2 atoms): 6 to 29 s each on 8 vCPUs (AMD EPYC, Intel Xeon).", "a search for forms and paths with the learned potential PET-MAD-S 1.6, which only proposes structures (107 atoms): 697 s on 8 vCPUs (AMD EPYC).", "a stretch of the search for the lowest path, which is many r²SCAN relaxations and elastic bands, in our DFT code (107 atoms): 134 s on one H100.", "a search for single sites' forms with the learned potential PET-MAD-S 1.6, which only proposes structures, 2 runs (107 to 108 atoms): 99 to 176 s each on 4 vCPUs (AMD EPYC).", "r²SCAN relaxations of one site, in our DFT code, 2 runs (107 to 108 atoms): 16 to 113 s each on 8 vCPUs (AMD EPYC, Intel Xeon)."]}